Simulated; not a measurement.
{"formula": "Y5AuSe4", "space_group": "I4/m", "property": "optical response and colour of a metal", "method": {"name": "r²SCAN", "program": "dft", "known_error": "In our tests on 21 metals, its reflectance near 633 nm missed the measured one by 4 percentage points in the median, but by 19 to 28 in copper, TiN and AuAl₂, and in an earlier test by 38 in VN."}, "notes": ["The spectrum is that of independent particles, without local fields or spin–orbit coupling. The free electrons' damping isn't calculated, but taken as 0.1 eV. The transitions between bands are smeared by 0.1 eV, and their lifetimes, which would smooth peaks and dips, are left out.", "A reflectance is a flat surface's at normal incidence, and the colour is that of its mirror reflection in daylight. They and ε are means over polarisations. The film is free-standing and has that mean ε, and the sunlight is AM1.5G. The sphere is far smaller than the wavelength, and a value for a range is a mean over photon energy.", "The lowest plasmon is taken as the first energy at which ε₁ rises through zero with an ε₂ under 2, or under 5 if that zero is sharp. The strongest peak of energy loss can lie far higher. Over 8 eV ε₁ often grazes zero, so the plasmon can be many eV wide, and another zero could have counted. Its energy hasn't been tested against measurement."], "values": {"unscreened_plasma_energy_of_free_electrons_eV": 1.93, "least_unscreened_plasma_energy_over_polarisations_eV": 1.47, "polarisation_of_plasmon_and_onset": "across c", "lowest_plasmon_eV": 11.91, "interband_onset_eV": null, "reflectance_percent": {"450 nm": 28, "550 nm": 40, "633 nm": 44, "650 nm": 46}, "permittivity_at_633_nm": {"ε1": -1.5, "ε2": 8.8}, "interband_ε2": {"0.5 eV": 44, "0.75 eV": 32, "1 eV": 31, "1.25 eV": 20, "1.5 eV": 15, "2 eV": 8.5, "3 eV": 4.5, "5 eV": 5.7}, "plasmonic_quality_−ε1/ε2_at_633_nm": 0.18, "colour_CIELAB": {"L*": 70, "a*": -2, "b*": 15, "C*": 15}, "sunlight_absorbed_by_an_opaque_piece_percent": 53, "daylight_through_a_10_nm_film_percent": 49, "width_of_hyperbolic_range_eV": 0.0, "absorption_of_a_small_sphere_in_water_um2_per_um3": {"400 to 700 nm": 29, "700 to 1350 nm": 8.6}, "mean_interband_ε2_from_800_to_2500_nm": 27}, "structure": {"cell": {"a": 9.175, "c": 5.828}, "sites": [["Y", "2a", 0, 0, 0], ["Y", "8h", 0.2061, 0.4006, 0], ["Au", "2b", 0, 0, 0.5], ["Se", "8h", 0.096, 0.6958, 0]], "relaxed_in": "r²SCAN", "starting_structure": "a calculated one from the Alexandria database"}, "ground_state": {"method": "r²SCAN", "program": "dft", "energy_above_hull_meV_per_atom": 4, "magnetic_order": "none"}, "notes_on_the_results": {"notes": ["The free electrons' plasma energy is 1.93 eV (2.1 across c and 1.5 along c). The plasmon is given for light polarised across c, where the crystal conducts best. That polarisation's ε₁ first rises through zero at 0.26 eV, but with an ε₂ of 90 that is too damped to count as a plasmon. The lowest zero that is sharp, or has little loss, is the plasmon at 11.91 eV.", "Up to 8 eV, the mean ε₂ of the transitions between bands has a local peak of 7.9 at 6.4 eV. For light polarised across c, the ε₂ of the transitions between bands is already over 1 at 0.3 eV, the lowest energy that is looked at, so no onset is given. A clear window, in which it stays under 1 just above the plasmon, is looked for only where the plasmon lies under 5 eV.", "At 633 nm, by axis, ε is −3.0 + 9.3i across c and 1.3 + 7.8i along c. Depending on the polarisation, it reflects 49% across c and 35% along c, a contrast of 14 points.", "Between 0.5 and 5 eV, a small sphere of it in water absorbs with its most prominent peak at 2.48 eV, where its cross-section for each volume is 35 μm² per μm³ and ε is −0.91 + 5.4i for the polarisation that absorbs most. The sphere's plasmon needs ε₁ near −3.5 and a small ε₂.", "From 1.84 eV to 2.58 eV, ε₁ is negative for one polarisation and positive for another, and that is the widest of several such stretches. But to count as hyperbolic it has to be larger in size than ε₂ in both, and no such range is 0.05 eV wide. Within that stretch it comes nearest at 2.08 eV, where ε is −2.1 + 8.4i across c and 2.0 + 8.3i along c."]}, "run_times": {"this_property": ["r²SCAN single point with independent-particle optics (10 atoms, 256 k-points, 94 empty bands, k·p interpolation between the k-points): 50 min on 4 vCPUs (AMD EPYC)."]}}